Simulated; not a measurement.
{"formula": "MgFe2B6", "space_group": "Immm", "property": "magnetic ground state among collinear orders", "method": {"name": "r²SCAN", "program": "dft", "known_error": "On metals of V to Ni other than oxides and halides in our tests, it told rightly whether a magnet has a net moment or is an antiferromagnet in 82 of 96, made strong magnets' net moments 14% too large on average, and gave moments to 13 of 22 that have no magnetic order. Its competing phases and elements may have used any of our builds. Put on one zero, their energies agreed within 0.13 meV per atom in nine of ten, but about one magnetic run in fifty ended in another state."}, "notes": ["The moments are spins alone, and a site's is that within a sphere whose radius is about 0.4 of its atom's shortest bond.", "r²SCAN puts the magnetic metals Cr, Fe and Co too low in energy beside many of their compounds, so one that has been made can seem unstable, most of all where that element is among its competing phases.", "Plain r²SCAN's moments in the antiferromagnetic metals that we tested were about right where the measured ones are large, but 1 to 2 μB too high where those are about 2 μB or less. Plain r²SCAN also gives moments, small or large, to many metals that have no magnetic order."], "caution": "Some of these results are doubtful; see the notes after them.", "values": {"magnetic_order": "antiferromagnetic", "kind_of_order_is_decided_in_this_method": true, "net_moment_μB_per_formula_unit": 0.0, "site_moments_μB": {"Fe": [1.25, -1.25]}, "list_of_orders": [{"order": "the ground state's order (spins opposed in none of the Fe–Fe pairs at 2.57 Å, none at 2.95 Å and all at 3.77 Å)", "energy_meV_per_magnetic_atom": -40}, {"order": "spins opposed in none of the Fe–Fe pairs at 2.57 Å, none at 2.95 Å and half at 3.77 Å", "energy_meV_per_magnetic_atom": -35}, {"order": "parallel spins", "energy_meV_per_magnetic_atom": 0}, {"order": "spins opposed in all of the Fe–Fe pairs at 2.57 Å, none at 2.95 Å and all at 3.77 Å", "energy_meV_per_magnetic_atom": 1.0}]}, "structure": {"cell": {"a": 2.96, "b": 6.126, "c": 8.378}, "sites": [["Mg", "2a", 0, 0, 0], ["Fe", "4j", 0.5, 0, 0.348], ["B", "4h", 0, 0.1522, 0.5], ["B", "8l", 0, 0.2441, 0.3077]], "relaxed_in": "r²SCAN", "starting_structure": "a calculated one from the Alexandria database"}, "ground_state": {"method": "r²SCAN", "program": "dft", "energy_above_hull_meV_per_atom": 63}, "notes_on_the_results": {"notes": ["By their coarse meshes of k-points, the list's energies can be several meV off.", "Spins are parallel out to 2.96 Å, and opposed in all of the Fe–Fe pairs at 3.78 Å and in none at 3.91 Å. The spins form alternating (010) layers, 3.1 Å apart.", "This is the lowest state found from 16 collinear starts. The list's distances and energies, per Fe, are from rougher runs with fewer k-points, on the structure relaxed from parallel spins. With the two compared states relaxed and with the full k-points, this state lies 43 meV per Fe below parallel spins. The list leaves out further states, from +26 up."]}}